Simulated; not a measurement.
{"material": "amorphous Ba₀.₇Si₀.₃O₁.₃ on GaN", "family": "amorphous insulators on GaN and silicon carbide", "design": {"channel": "GaN", "host": "Ba", "guest": "Si", "share": 0.3, "nitrogen": 0}, "what": "one periodic stack of amorphous Ba₀.₇Si₀.₃O₁.₃ and GaN(0001), with two interfaces", "formula": "Ba31Ga120H18N120O66Si13", "method": "Quenched from the melt with the learned potential PET-MAD, and partly relaxed in r²SCAN with the channel's inner planes held. The barriers use this stack's line-up, HSE06 edges for the channel, and dielectric-dependent PBE0 edges for the vibrating glass. The channel is two mirrored halves, whose backs are capped with hydrogen and face each other across a gap.", "check_against_measurements": {"summary": "Barriers for holes were compared with 18 photoemission values from three groups, mostly of simple oxides on GaN. A change of insulator within one group's values was 0.63 eV off, against 1.03 eV for predicting no change, but among the metal oxides alone it was hardly better than predicting no change. Barriers for electrons failed the same check (1.6 eV off, no better than no change), and oxynitrides, the interface's own dipole and the other properties are unchecked.", "properties": {"barrier for holes": {"bar": "missed, with an error in a change of 0.63 eV, where 0.5 was allowed and predicting no change gives 1.03", "least_change_taken_as_resolved": "0.65 eV"}}, "failed": {"barrier for electrons": "an error in a change of 1.63 eV, against a bar of 0.50 and 1.60 for predicting no change"}}, "known_limit": "Against 12 measured cases on GaN and SiC, ten of this method's conduction edges were within about 0.8 eV, as often high as low. MgO's was about 3 eV too low, and that of an oxide of Al and Ti 1.5 eV too high. So a change in the barrier for electrons between insulators was no better than predicting none.", "caveats": ["By our own rule, a cell is partly crystallised if its cations' strongest Bragg peak is over half a perfect crystal's. Glassy ones have 0.15 to 0.4 of it, and some lie between.", "The hybrid's gaps of these glasses can miss those of real films by about 2 eV either way. Silica's is 9.9 eV against a measured 8.9 (Afanas'ev and Stesmans, 2000), and MgO's barriers on GaN are 2.3 eV for holes and 0.1 for electrons, against a measured 1.2 and 2.8 (Supardan and colleagues, 2019)."], "quench_ps": 13.8, "partly_crystallised": false, "strongest_bragg_peak_of_the_cations": 0.206, "barriers_ev": {"electrons": 1.479, "holes": 0.85}, "r2scan_gap_at_one_k_point_ev": 1.636, "largest_force_left_ev_angstrom": 0.09, "structure_from_learned_potential": {"lattice_angstrom": [[9.567, 5.524, 0.0], [-9.567, 5.524, 0.0], [0.0, 0.0, 51.956]], "sites_fractional": [["Ga", 0.0059, 0.5018, 0.5316], ["Ga", 0.1657, 0.8394, 0.5425], ["Ga", 0.9828, 0.9887, 0.5419], ["Ga", 0.1672, 0.3273, 0.5424], ["Ga", 0.3289, 0.6615, 0.5446], ["Ga", 0.3374, 0.1726, 0.5432], ["Ga", 0.511, 0.5192, 0.5378], ["Ga", 0.6533, 0.8111, 0.5379], ["Ga", 0.4972, 0.9969, 0.543], ["Ga", 0.6723, 0.3429, 0.5423], ["Ga", 0.8395, 0.6684, 0.5288], ["Ga", 0.8239, 0.1636, 0.5425], ["N", 0.17, 0.6728, 0.5281], ["N", 0.3336, 0.0033, 0.5292], ["N", 0.1597, 0.1576, 0.5295], ["N", 0.3308, 0.4976, 0.5286], ["N", 0.4922, 0.8264, 0.5287], ["N", 0.5043, 0.3434, 0.5291], ["N", 0.6755, 0.6664, 0.5223], ["N", 0.8192, 0.9934, 0.5284], ["N", 0.6618, 0.1701, 0.529], ["N", 0.838, 0.4999, 0.5253], ["N", 0.0032, 0.8375, 0.5263], ["N", 0.9992, 0.3297, 0.5286], ["Ga", 0.1711, 0.6712, 0.49], ["Ga", 0.3346, 0.0017, 0.4915], ["Ga", 0.1666, 0.1653, 0.4915], ["Ga", 0.3318, 0.4998, 0.4909], ["Ga", 0.498, 0.833, 0.491], ["Ga", 0.5001, 0.3338, 0.4911], ["Ga", 0.6652, 0.6667, 0.4863], ["Ga", 0.8317, 0.9993, 0.4908], ["Ga", 0.6653, 0.1662, 0.4914], ["Ga", 0.8316, 0.4967, 0.4875], ["Ga", 0.0048, 0.8383, 0.4889], ["Ga", 0.9999, 0.3292, 0.4899], ["N", 0.0, 0.5, 0.4777], ["N", 0.1667, 0.8333, 0.4777], ["N", 0.0, 0.0, 0.4777], ["N", 0.1667, 0.3333, 0.4777], ["N", 0.3333, 0.6667, 0.4777], ["N", 0.3333, 0.1667, 0.4777], ["N", 0.5, 0.5, 0.4777], ["N", 0.6667, 0.8333, 0.4777], ["N", 0.5, 0.0, 0.4777], ["N", 0.6667, 0.3333, 0.4777], ["N", 0.8333, 0.6667, 0.4777], ["N", 0.8333, 0.1667, 0.4777], ["Ga", 0.0, 0.5, 0.4401], ["Ga", 0.1667, 0.8333, 0.4401], ["Ga", 0.0, 0.0, 0.4401], ["Ga", 0.1667, 0.3333, 0.4401], ["Ga", 0.3333, 0.6667, 0.4401], ["Ga", 0.3333, 0.1667, 0.4401], ["Ga", 0.5, 0.5, 0.4401], ["Ga", 0.6667, 0.8333, 0.4401], ["Ga", 0.5, 0.0, 0.4401], ["Ga", 0.6667, 0.3333, 0.4401], ["Ga", 0.8333, 0.6667, 0.4401], ["Ga", 0.8333, 0.1667, 0.4401], ["N", 0.1667, 0.6667, 0.4277], ["N", 0.3333, 1.0, 0.4277], ["N", 0.1667, 0.1667, 0.4277], ["N", 0.3333, 0.5, 0.4277], ["N", 0.5, 0.8333, 0.4277], ["N", 0.5, 0.3333, 0.4277], ["N", 0.6667, 0.6667, 0.4277], ["N", 0.8333, 1.0, 0.4277], ["N", 0.6667, 0.1667, 0.4277], ["N", 0.8333, 0.5, 0.4277], ["N", 0.0, 0.8333, 0.4277], ["N", 1.0, 0.3333, 0.4277], ["Ga", 0.1667, 0.6667, 0.3901], ["Ga", 0.3333, 1.0, 0.3901], ["Ga", 0.1667, 0.1667, 0.3901], ["Ga", 0.3333, 0.5, 0.3901], ["Ga", 0.5, 0.8333, 0.3901], ["Ga", 0.5, 0.3333, 0.3901], ["Ga", 0.6667, 0.6667, 0.3901], ["Ga", 0.8333, 1.0, 0.3901], ["Ga", 0.6667, 0.1667, 0.3901], ["Ga", 0.8333, 0.5, 0.3901], ["Ga", 0.0, 0.8333, 0.3901], ["Ga", 1.0, 0.3333, 0.3901], ["N", 0.0, 0.5, 0.3777], ["N", 0.1667, 0.8333, 0.3777], ["N", 0.0, 0.0, 0.3777], ["N", 0.1667, 0.3333, 0.3777], ["N", 0.3333, 0.6667, 0.3777], ["N", 0.3333, 0.1667, 0.3777], ["N", 0.5, 0.5, 0.3777], ["N", 0.6667, 0.8333, 0.3777], ["N", 0.5, 0.0, 0.3777], ["N", 0.6667, 0.3333, 0.3777], ["N", 0.8333, 0.6667, 0.3777], ["N", 0.8333, 0.1667, 0.3777], ["Ga", 0.0, 0.5, 0.3401], ["Ga", 0.1667, 0.8333, 0.3401], ["Ga", 0.0, 0.0, 0.3401], ["Ga", 0.1667, 0.3333, 0.3401], ["Ga", 0.3333, 0.6667, 0.3401], ["Ga", 0.3333, 0.1667, 0.3401], ["Ga", 0.5, 0.5, 0.3401], ["Ga", 0.6667, 0.8333, 0.3401], ["Ga", 0.5, 0.0, 0.3401], ["Ga", 0.6667, 0.3333, 0.3401], ["Ga", 0.8333, 0.6667, 0.3401], ["Ga", 0.8333, 0.1667, 0.3401], ["N", 0.1667, 0.6667, 0.3278], ["N", 0.3333, 1.0, 0.3278], ["N", 0.1667, 0.1667, 0.3278], ["N", 0.3333, 0.5, 0.3278], ["N", 0.5, 0.8333, 0.3278], ["N", 0.5, 0.3333, 0.3278], ["N", 0.6667, 0.6667, 0.3278], ["N", 0.8333, 1.0, 0.3278], ["N", 0.6667, 0.1667, 0.3278], ["N", 0.8333, 0.5, 0.3278], ["N", 0.0, 0.8333, 0.3278], ["N", 1.0, 0.3333, 0.3278], ["H", 0.3333, 1.0, 0.3081], ["H", 0.1667, 0.1667, 0.3081], ["H", 0.3333, 0.5, 0.3081], ["H", 0.5, 0.8333, 0.3081], ["H", 0.6667, 0.6667, 0.3081], ["H", 0.6667, 0.1667, 0.3081], ["H", 0.8333, 0.5, 0.3081], ["H", 0.0, 0.8333, 0.3081], ["H", 1.0, 0.3333, 0.3081], ["Ga", 0.0064, 0.4973, 0.0008], ["Ga", 0.1644, 0.8336, 0.9974], ["Ga", 0.0163, 0.0047, 0.9996], ["Ga", 0.1839, 0.3397, 0.001], ["Ga", 0.3363, 0.6743, 0.0001], ["Ga", 0.3074, 0.1467, 0.001], ["Ga", 0.4734, 0.4754, 0.9997], ["Ga", 0.67, 0.8277, 0.9967], ["Ga", 0.499, 0.0098, 0.9998], ["Ga", 0.6656, 0.3333, 0.9971], ["Ga", 0.828, 0.6586, 0.007], ["Ga", 0.8329, 0.1614, 0.996], ["N", 0.1672, 0.6689, 0.0126], ["N", 0.3255, 0.9918, 0.0133], ["N", 0.1629, 0.1718, 0.0155], ["N", 0.335, 0.5121, 0.0144], ["N", 0.507, 0.8401, 0.0106], ["N", 0.4906, 0.318, 0.011], ["N", 0.6544, 0.6504, 0.0108], ["N", 0.839, 0.9955, 0.0098], ["N", 0.6727, 0.172, 0.0115], ["N", 0.8358, 0.495, 0.0123], ["N", 0.9956, 0.8273, 0.012], ["N", 0.0045, 0.3279, 0.0105], ["Ga", 0.1673, 0.6676, 0.0497], ["Ga", 0.3326, 0.9985, 0.0501], ["Ga", 0.1665, 0.1676, 0.0516], ["Ga", 0.3332, 0.5017, 0.0509], ["Ga", 0.5011, 0.8346, 0.0489], ["Ga", 0.4992, 0.3307, 0.0491], ["Ga", 0.6626, 0.6652, 0.0499], ["Ga", 0.8344, 0.0002, 0.0483], ["Ga", 0.6682, 0.1676, 0.049], ["Ga", 0.8335, 0.4967, 0.0505], ["Ga", 0.0022, 0.8348, 0.0503], ["Ga", 0.0002, 0.331, 0.049], ["N", 0.0, 0.5, 0.0623], ["N", 0.1667, 0.8333, 0.0623], ["N", 0.0, 0.0, 0.0623], ["N", 0.1667, 0.3333, 0.0623], ["N", 0.3333, 0.6667, 0.0623], ["N", 0.3333, 0.1667, 0.0623], ["N", 0.5, 0.5, 0.0623], ["N", 0.6667, 0.8333, 0.0623], ["N", 0.5, 0.0, 0.0623], ["N", 0.6667, 0.3333, 0.0623], ["N", 0.8333, 0.6667, 0.0623], ["N", 0.8333, 0.1667, 0.0623], ["Ga", 0.0, 0.5, 0.1], ["Ga", 0.1667, 0.8333, 0.1], ["Ga", 0.0, 0.0, 0.1], ["Ga", 0.1667, 0.3333, 0.1], ["Ga", 0.3333, 0.6667, 0.1], ["Ga", 0.3333, 0.1667, 0.1], ["Ga", 0.5, 0.5, 0.1], ["Ga", 0.6667, 0.8333, 0.1], ["Ga", 0.5, 0.0, 0.1], ["Ga", 0.6667, 0.3333, 0.1], ["Ga", 0.8333, 0.6667, 0.1], ["Ga", 0.8333, 0.1667, 0.1], ["N", 0.1667, 0.6667, 0.1123], ["N", 0.3333, 1.0, 0.1123], ["N", 0.1667, 0.1667, 0.1123], ["N", 0.3333, 0.5, 0.1123], ["N", 0.5, 0.8333, 0.1123], ["N", 0.5, 0.3333, 0.1123], ["N", 0.6667, 0.6667, 0.1123], ["N", 0.8333, 1.0, 0.1123], ["N", 0.6667, 0.1667, 0.1123], ["N", 0.8333, 0.5, 0.1123], ["N", 0.0, 0.8333, 0.1123], ["N", 1.0, 0.3333, 0.1123], ["Ga", 0.1667, 0.6667, 0.15], ["Ga", 0.3333, 1.0, 0.15], ["Ga", 0.1667, 0.1667, 0.15], ["Ga", 0.3333, 0.5, 0.15], ["Ga", 0.5, 0.8333, 0.15], ["Ga", 0.5, 0.3333, 0.15], ["Ga", 0.6667, 0.6667, 0.15], ["Ga", 0.8333, 1.0, 0.15], ["Ga", 0.6667, 0.1667, 0.15], ["Ga", 0.8333, 0.5, 0.15], ["Ga", 0.0, 0.8333, 0.15], ["Ga", 1.0, 0.3333, 0.15], ["N", 0.0, 0.5, 0.1623], ["N", 0.1667, 0.8333, 0.1623], ["N", 0.0, 0.0, 0.1623], ["N", 0.1667, 0.3333, 0.1623], ["N", 0.3333, 0.6667, 0.1623], ["N", 0.3333, 0.1667, 0.1623], ["N", 0.5, 0.5, 0.1623], ["N", 0.6667, 0.8333, 0.1623], ["N", 0.5, 0.0, 0.1623], ["N", 0.6667, 0.3333, 0.1623], ["N", 0.8333, 0.6667, 0.1623], ["N", 0.8333, 0.1667, 0.1623], ["Ga", 0.0, 0.5, 0.2], ["Ga", 0.1667, 0.8333, 0.2], ["Ga", 0.0, 0.0, 0.2], ["Ga", 0.1667, 0.3333, 0.2], ["Ga", 0.3333, 0.6667, 0.2], ["Ga", 0.3333, 0.1667, 0.2], ["Ga", 0.5, 0.5, 0.2], ["Ga", 0.6667, 0.8333, 0.2], ["Ga", 0.5, 0.0, 0.2], ["Ga", 0.6667, 0.3333, 0.2], ["Ga", 0.8333, 0.6667, 0.2], ["Ga", 0.8333, 0.1667, 0.2], ["N", 0.1667, 0.6667, 0.2123], ["N", 0.3333, 1.0, 0.2123], ["N", 0.1667, 0.1667, 0.2123], ["N", 0.3333, 0.5, 0.2123], ["N", 0.5, 0.8333, 0.2123], ["N", 0.5, 0.3333, 0.2123], ["N", 0.6667, 0.6667, 0.2123], ["N", 0.8333, 1.0, 0.2123], ["N", 0.6667, 0.1667, 0.2123], ["N", 0.8333, 0.5, 0.2123], ["N", 0.0, 0.8333, 0.2123], ["N", 1.0, 0.3333, 0.2123], ["H", 0.3333, 1.0, 0.2319], ["H", 0.1667, 0.1667, 0.2319], ["H", 0.3333, 0.5, 0.2319], ["H", 0.5, 0.8333, 0.2319], ["H", 0.6667, 0.6667, 0.2319], ["H", 0.6667, 0.1667, 0.2319], ["H", 0.8333, 0.5, 0.2319], ["H", 0.0, 0.8333, 0.2319], ["H", 1.0, 0.3333, 0.2319], ["O", 0.2795, 0.3418, 0.8738], ["O", 0.8246, 0.2162, 0.829], ["Ba", 0.7008, 0.9339, 0.5962], ["O", 0.8758, 0.7344, 0.898], ["Ba", 0.1256, 0.1007, 0.6013], ["O", 0.6252, 0.1238, 0.795], ["O", 0.6722, 0.8013, 0.9625], ["O", 0.1871, 0.7325, 0.7312], ["O", 0.3988, 0.6775, 0.723], ["O", 0.2895, 0.0774, 0.7853], ["Si", 0.7791, 0.0677, 0.7016], ["Ba", 0.2569, 0.3877, 0.6766], ["O", 0.0252, 0.7704, 0.6942], ["O", 0.149, 0.7902, 0.842], ["Ba", 0.0937, 0.8998, 0.9258], ["Si", 0.3841, 0.6176, 0.8236], ["O", 0.5056, 0.4902, 0.9152], ["Si", 0.9554, 0.1546, 0.6542], ["O", 0.5735, 0.6673, 0.5653], ["Ba", 0.6283, 0.9408, 0.8285], ["O", 0.4947, 0.9759, 0.5776], ["O", 0.2481, 0.2066, 0.7468], ["Ba", 0.4489, 0.005, 0.7548], ["O", 0.4074, 0.1905, 0.8797], ["O", 0.6766, 0.6482, 0.6269], ["O", 0.4653, 0.0106, 0.6412], ["Ba", 0.8811, 0.8243, 0.6591], ["O", 0.5079, 0.2307, 0.7376], ["O", 0.6005, 0.1685, 0.9078], ["Ba", 0.7198, 0.6318, 0.938], ["O", 0.4846, 0.3821, 0.6403], ["Ba", 0.494, 0.1814, 0.6829], ["Ba", 0.9547, 0.8246, 0.8534], ["O", 0.7634, 0.915, 0.6929], ["Ba", 0.6245, 0.6503, 0.7165], ["Si", 0.1646, 0.6426, 0.9528], ["O", 0.8214, 0.9365, 0.7984], ["Si", 0.4652, 0.0788, 0.8899], ["Ba", 0.3047, 0.4973, 0.7698], ["O", 0.0622, 0.1136, 0.6687], ["Ba", 0.5428, 0.4958, 0.8687], ["O", 0.2815, 0.6232, 0.5785], ["Ba", 0.9476, 0.512, 0.6704], ["Si", 0.4144, 0.3033, 0.7355], ["O", 0.1585, 0.6189, 0.9221], ["Ba", 0.4108, 0.4859, 0.5978], ["O", 0.8656, 0.0283, 0.634], ["O", 0.2461, 0.7327, 0.6871], ["O", 0.7259, 0.4121, 0.5747], ["Ba", 0.3681, 0.0832, 0.8307], ["O", 0.3155, 0.6662, 0.9637], ["O", 0.6343, 0.3218, 0.8263], ["O", 0.7116, 0.5472, 0.6714], ["Si", 0.8798, 0.8535, 0.781], ["Ba", 0.8627, 0.6591, 0.5939], ["Ba", 0.5694, 0.9337, 0.9398], ["O", 0.3373, 0.9582, 0.9067], ["O", 0.3975, 0.3319, 0.7056], ["Ba", 0.082, 0.2685, 0.8382], ["O", 0.4777, 0.0457, 0.9666], ["O", 0.2124, 0.5211, 0.8265], ["O", 0.1488, 0.2322, 0.7908], ["Ba", 0.4333, 0.2171, 0.9424], ["O", 0.4846, 0.4508, 0.7513], ["O", 0.9206, 0.9335, 0.5749], ["Ba", 0.6621, 0.5011, 0.7892], ["O", 0.0334, 0.9855, 0.7681], ["Si", 0.1795, 0.8171, 0.7044], ["O", 0.4868, 0.0039, 0.8647], ["Ba", 0.2702, 0.734, 0.8756], ["O", 0.5034, 0.605, 0.6652], ["O", 0.4023, 0.7356, 0.8017], ["O", 0.2777, 0.9806, 0.7074], ["Si", 0.5928, 0.5393, 0.6512], ["Ba", 0.8774, 0.1676, 0.7734], ["Si", 0.2522, 0.1889, 0.8827], ["O", 0.1607, 0.0311, 0.9748], ["O", 0.8224, 0.173, 0.5771], ["Ba", 0.0052, 0.3999, 0.5975], ["O", 0.1375, 0.4823, 0.7089], ["Ba", 0.5557, 0.1982, 0.6046], ["O", 0.6261, 0.0528, 0.7045], ["Si", 0.1845, 0.1266, 0.7754], ["O", 0.4498, 0.5245, 0.8116], ["O", 0.4614, 0.6877, 0.8508], ["Si", 0.7325, 0.2689, 0.8124], ["Ba", 0.5114, 0.855, 0.6697], ["O", 0.1252, 0.8292, 0.5763], ["O", 0.8141, 0.1531, 0.9611], ["O", 0.9044, 0.7457, 0.7987], ["Ba", 0.033, 0.0073, 0.7175], ["O", 0.8533, 0.1725, 0.6757], ["O", 0.0458, 0.3066, 0.6402], ["Ba", 0.087, 0.6501, 0.8034], ["O", 0.1475, 0.0771, 0.8614], ["O", 0.1638, 0.3146, 0.5774], ["Ba", 0.8312, 0.337, 0.9338], ["O", 0.0365, 0.4976, 0.9653], ["Si", 0.246, 0.6415, 0.7143], ["Ba", 0.2728, 0.4297, 0.9283], ["O", 0.843, 0.3922, 0.7926], ["O", 0.3261, 0.3666, 0.9739], ["O", 0.1397, 0.7693, 0.9629], ["O", 0.3605, 0.2017, 0.5779], ["O", 0.7906, 0.7756, 0.7553], ["O", 0.2045, 0.161, 0.9123], ["Ba", 0.2746, 0.8056, 0.6085], ["O", 0.8811, 0.1271, 0.726], ["O", 0.0013, 0.6089, 0.6271], ["O", 0.6796, 0.3917, 0.9633]]}, "structure_after_r2scan": {"lattice_angstrom": [[9.567, 5.524, 0.0], [-9.567, 5.524, 0.0], [0.0, 0.0, 51.956]], "sites_fractional": [["Ga", 0.0051, 0.5019, 0.532], ["Ga", 0.1657, 0.8385, 0.5425], ["Ga", 0.9828, 0.9881, 0.5418], ["Ga", 0.1667, 0.3281, 0.5426], ["Ga", 0.3298, 0.662, 0.5448], ["Ga", 0.3362, 0.1718, 0.5438], ["Ga", 0.5115, 0.5189, 0.538], ["Ga", 0.6552, 0.8118, 0.5383], ["Ga", 0.4975, 0.9975, 0.543], ["Ga", 0.6727, 0.3414, 0.5427], ["Ga", 0.8392, 0.669, 0.5293], ["Ga", 0.8247, 0.163, 0.5427], ["N", 0.1704, 0.6721, 0.5282], ["N", 0.3338, 0.0036, 0.5294], ["N", 0.1597, 0.1582, 0.5298], ["N", 0.3319, 0.4982, 0.5288], ["N", 0.494, 0.8271, 0.529], ["N", 0.5045, 0.3425, 0.5296], ["N", 0.6749, 0.6666, 0.5224], ["N", 0.8199, 0.9932, 0.5284], ["N", 0.6629, 0.1698, 0.529], ["N", 0.8368, 0.4999, 0.5256], ["N", 0.0034, 0.8373, 0.5263], ["N", 0.999, 0.33, 0.5286], ["Ga", 0.1711, 0.6711, 0.4902], ["Ga", 0.3346, 0.0018, 0.4917], ["Ga", 0.1665, 0.1653, 0.4917], ["Ga", 0.3319, 0.5, 0.491], ["Ga", 0.4982, 0.8331, 0.4912], ["Ga", 0.5001, 0.3337, 0.4913], ["Ga", 0.6653, 0.6669, 0.4865], ["Ga", 0.8315, 0.9993, 0.4908], ["Ga", 0.6655, 0.1662, 0.4915], ["Ga", 0.8315, 0.4968, 0.4879], ["Ga", 0.0046, 0.8382, 0.489], ["Ga", 0.9999, 0.3293, 0.4901], ["N", 0.0, 0.5, 0.4777], ["N", 0.1667, 0.8333, 0.4777], ["N", 0.0, 0.0, 0.4777], ["N", 0.1667, 0.3333, 0.4777], ["N", 0.3333, 0.6667, 0.4777], ["N", 0.3333, 0.1667, 0.4777], ["N", 0.5, 0.5, 0.4777], ["N", 0.6667, 0.8333, 0.4777], ["N", 0.5, 0.0, 0.4777], ["N", 0.6667, 0.3333, 0.4777], ["N", 0.8333, 0.6667, 0.4777], ["N", 0.8333, 0.1667, 0.4777], ["Ga", 0.0, 0.5, 0.4401], ["Ga", 0.1667, 0.8333, 0.4401], ["Ga", 0.0, 0.0, 0.4401], ["Ga", 0.1667, 0.3333, 0.4401], ["Ga", 0.3333, 0.6667, 0.4401], ["Ga", 0.3333, 0.1667, 0.4401], ["Ga", 0.5, 0.5, 0.4401], ["Ga", 0.6667, 0.8333, 0.4401], ["Ga", 0.5, 0.0, 0.4401], ["Ga", 0.6667, 0.3333, 0.4401], ["Ga", 0.8333, 0.6667, 0.4401], ["Ga", 0.8333, 0.1667, 0.4401], ["N", 0.1667, 0.6667, 0.4277], ["N", 0.3333, 1.0, 0.4277], ["N", 0.1667, 0.1667, 0.4277], ["N", 0.3333, 0.5, 0.4277], ["N", 0.5, 0.8333, 0.4277], ["N", 0.5, 0.3333, 0.4277], ["N", 0.6667, 0.6667, 0.4277], ["N", 0.8333, 1.0, 0.4277], ["N", 0.6667, 0.1667, 0.4277], ["N", 0.8333, 0.5, 0.4277], ["N", 0.0, 0.8333, 0.4277], ["N", 1.0, 0.3333, 0.4277], ["Ga", 0.1667, 0.6667, 0.3901], ["Ga", 0.3333, 1.0, 0.3901], ["Ga", 0.1667, 0.1667, 0.3901], ["Ga", 0.3333, 0.5, 0.3901], ["Ga", 0.5, 0.8333, 0.3901], ["Ga", 0.5, 0.3333, 0.3901], ["Ga", 0.6667, 0.6667, 0.3901], ["Ga", 0.8333, 1.0, 0.3901], ["Ga", 0.6667, 0.1667, 0.3901], ["Ga", 0.8333, 0.5, 0.3901], ["Ga", 0.0, 0.8333, 0.3901], ["Ga", 1.0, 0.3333, 0.3901], ["N", 0.0, 0.5, 0.3777], ["N", 0.1667, 0.8333, 0.3777], ["N", 0.0, 0.0, 0.3777], ["N", 0.1667, 0.3333, 0.3777], ["N", 0.3333, 0.6667, 0.3777], ["N", 0.3333, 0.1667, 0.3777], ["N", 0.5, 0.5, 0.3777], ["N", 0.6667, 0.8333, 0.3777], ["N", 0.5, 0.0, 0.3777], ["N", 0.6667, 0.3333, 0.3777], ["N", 0.8333, 0.6667, 0.3777], ["N", 0.8333, 0.1667, 0.3777], ["Ga", 0.0, 0.5, 0.3401], ["Ga", 0.1667, 0.8333, 0.3401], ["Ga", 0.0, 0.0, 0.3401], ["Ga", 0.1667, 0.3333, 0.3401], ["Ga", 0.3333, 0.6667, 0.3401], ["Ga", 0.3333, 0.1667, 0.3401], ["Ga", 0.5, 0.5, 0.3401], ["Ga", 0.6667, 0.8333, 0.3401], ["Ga", 0.5, 0.0, 0.3401], ["Ga", 0.6667, 0.3333, 0.3401], ["Ga", 0.8333, 0.6667, 0.3401], ["Ga", 0.8333, 0.1667, 0.3401], ["N", 0.1667, 0.6667, 0.3278], ["N", 0.3333, 1.0, 0.3278], ["N", 0.1667, 0.1667, 0.3278], ["N", 0.3333, 0.5, 0.3278], ["N", 0.5, 0.8333, 0.3278], ["N", 0.5, 0.3333, 0.3278], ["N", 0.6667, 0.6667, 0.3278], ["N", 0.8333, 1.0, 0.3278], ["N", 0.6667, 0.1667, 0.3278], ["N", 0.8333, 0.5, 0.3278], ["N", 0.0, 0.8333, 0.3278], ["N", 1.0, 0.3333, 0.3278], ["H", 0.3333, 1.0, 0.3081], ["H", 0.1667, 0.1667, 0.3081], ["H", 0.3333, 0.5, 0.3081], ["H", 0.5, 0.8333, 0.3081], ["H", 0.6667, 0.6667, 0.3081], ["H", 0.6667, 0.1667, 0.3081], ["H", 0.8333, 0.5, 0.3081], ["H", 0.0, 0.8333, 0.3081], ["H", 1.0, 0.3333, 0.3081], ["Ga", 0.008, 0.5, 0.0008], ["Ga", 0.1644, 0.8341, 0.998], ["Ga", 0.0175, 0.0085, 0.9997], ["Ga", 0.1858, 0.3427, 0.0008], ["Ga", 0.3376, 0.6771, 0.0004], ["Ga", 0.3083, 0.1494, 0.0004], ["Ga", 0.4756, 0.4795, 0.9997], ["Ga", 0.6698, 0.8316, 0.9969], ["Ga", 0.4992, 0.0134, 0.9997], ["Ga", 0.6676, 0.3366, 0.9972], ["Ga", 0.8289, 0.6603, 0.0067], ["Ga", 0.8334, 0.1645, 0.9963], ["N", 0.1682, 0.6707, 0.0129], ["N", 0.3253, 0.9942, 0.0133], ["N", 0.1652, 0.1752, 0.0156], ["N", 0.3363, 0.5146, 0.0145], ["N", 0.5074, 0.8438, 0.0108], ["N", 0.4918, 0.3209, 0.0108], ["N", 0.6559, 0.6539, 0.0107], ["N", 0.8399, 0.9984, 0.0099], ["N", 0.6734, 0.1746, 0.0117], ["N", 0.8378, 0.4975, 0.0125], ["N", 0.9965, 0.83, 0.0119], ["N", 0.0061, 0.3307, 0.0105], ["Ga", 0.1674, 0.6677, 0.0498], ["Ga", 0.3325, 0.999, 0.05], ["Ga", 0.1668, 0.1681, 0.0515], ["Ga", 0.3332, 0.5019, 0.0509], ["Ga", 0.5011, 0.8353, 0.0488], ["Ga", 0.499, 0.3307, 0.0489], ["Ga", 0.6626, 0.6653, 0.0497], ["Ga", 0.8346, 0.0007, 0.0483], ["Ga", 0.6681, 0.168, 0.049], ["Ga", 0.8337, 0.4971, 0.0504], ["Ga", 0.0021, 0.835, 0.0502], ["Ga", 0.0006, 0.3313, 0.0488], ["N", 0.0, 0.5, 0.0623], ["N", 0.1667, 0.8333, 0.0623], ["N", 0.0, 0.0, 0.0623], ["N", 0.1667, 0.3333, 0.0623], ["N", 0.3333, 0.6667, 0.0623], ["N", 0.3333, 0.1667, 0.0623], ["N", 0.5, 0.5, 0.0623], ["N", 0.6667, 0.8333, 0.0623], ["N", 0.5, 0.0, 0.0623], ["N", 0.6667, 0.3333, 0.0623], ["N", 0.8333, 0.6667, 0.0623], ["N", 0.8333, 0.1667, 0.0623], ["Ga", 0.0, 0.5, 0.1], ["Ga", 0.1667, 0.8333, 0.1], ["Ga", 0.0, 0.0, 0.1], ["Ga", 0.1667, 0.3333, 0.1], ["Ga", 0.3333, 0.6667, 0.1], ["Ga", 0.3333, 0.1667, 0.1], ["Ga", 0.5, 0.5, 0.1], ["Ga", 0.6667, 0.8333, 0.1], ["Ga", 0.5, 0.0, 0.1], ["Ga", 0.6667, 0.3333, 0.1], ["Ga", 0.8333, 0.6667, 0.1], ["Ga", 0.8333, 0.1667, 0.1], ["N", 0.1667, 0.6667, 0.1123], ["N", 0.3333, 1.0, 0.1123], ["N", 0.1667, 0.1667, 0.1123], ["N", 0.3333, 0.5, 0.1123], ["N", 0.5, 0.8333, 0.1123], ["N", 0.5, 0.3333, 0.1123], ["N", 0.6667, 0.6667, 0.1123], ["N", 0.8333, 1.0, 0.1123], ["N", 0.6667, 0.1667, 0.1123], ["N", 0.8333, 0.5, 0.1123], ["N", 0.0, 0.8333, 0.1123], ["N", 1.0, 0.3333, 0.1123], ["Ga", 0.1667, 0.6667, 0.15], ["Ga", 0.3333, 1.0, 0.15], ["Ga", 0.1667, 0.1667, 0.15], ["Ga", 0.3333, 0.5, 0.15], ["Ga", 0.5, 0.8333, 0.15], ["Ga", 0.5, 0.3333, 0.15], ["Ga", 0.6667, 0.6667, 0.15], ["Ga", 0.8333, 1.0, 0.15], ["Ga", 0.6667, 0.1667, 0.15], ["Ga", 0.8333, 0.5, 0.15], ["Ga", 0.0, 0.8333, 0.15], ["Ga", 1.0, 0.3333, 0.15], ["N", 0.0, 0.5, 0.1623], ["N", 0.1667, 0.8333, 0.1623], ["N", 0.0, 0.0, 0.1623], ["N", 0.1667, 0.3333, 0.1623], ["N", 0.3333, 0.6667, 0.1623], ["N", 0.3333, 0.1667, 0.1623], ["N", 0.5, 0.5, 0.1623], ["N", 0.6667, 0.8333, 0.1623], ["N", 0.5, 0.0, 0.1623], ["N", 0.6667, 0.3333, 0.1623], ["N", 0.8333, 0.6667, 0.1623], ["N", 0.8333, 0.1667, 0.1623], ["Ga", 0.0, 0.5, 0.2], ["Ga", 0.1667, 0.8333, 0.2], ["Ga", 0.0, 0.0, 0.2], ["Ga", 0.1667, 0.3333, 0.2], ["Ga", 0.3333, 0.6667, 0.2], ["Ga", 0.3333, 0.1667, 0.2], ["Ga", 0.5, 0.5, 0.2], ["Ga", 0.6667, 0.8333, 0.2], ["Ga", 0.5, 0.0, 0.2], ["Ga", 0.6667, 0.3333, 0.2], ["Ga", 0.8333, 0.6667, 0.2], ["Ga", 0.8333, 0.1667, 0.2], ["N", 0.1667, 0.6667, 0.2123], ["N", 0.3333, 1.0, 0.2123], ["N", 0.1667, 0.1667, 0.2123], ["N", 0.3333, 0.5, 0.2123], ["N", 0.5, 0.8333, 0.2123], ["N", 0.5, 0.3333, 0.2123], ["N", 0.6667, 0.6667, 0.2123], ["N", 0.8333, 1.0, 0.2123], ["N", 0.6667, 0.1667, 0.2123], ["N", 0.8333, 0.5, 0.2123], ["N", 0.0, 0.8333, 0.2123], ["N", 1.0, 0.3333, 0.2123], ["H", 0.3333, 1.0, 0.2319], ["H", 0.1667, 0.1667, 0.2319], ["H", 0.3333, 0.5, 0.2319], ["H", 0.5, 0.8333, 0.2319], ["H", 0.6667, 0.6667, 0.2319], ["H", 0.6667, 0.1667, 0.2319], ["H", 0.8333, 0.5, 0.2319], ["H", 0.0, 0.8333, 0.2319], ["H", 1.0, 0.3333, 0.2319], ["O", 0.2873, 0.3628, 0.8745], ["O", 0.8341, 0.2347, 0.8295], ["Ba", 0.6931, 0.9309, 0.5965], ["O", 0.8865, 0.7619, 0.8984], ["Ba", 0.1135, 0.1036, 0.6015], ["O", 0.6435, 0.1377, 0.7938], ["O", 0.6687, 0.8083, 0.9626], ["O", 0.1814, 0.7183, 0.7309], ["O", 0.3877, 0.6542, 0.725], ["O", 0.268, 0.0151, 0.7846], ["Si", 0.7849, 0.06, 0.7033], ["Ba", 0.2635, 0.387, 0.6752], ["O", 0.0341, 0.7722, 0.6935], ["O", 0.166, 0.8186, 0.8418], ["Ba", 0.106, 0.9196, 0.926], ["Si", 0.3964, 0.6418, 0.8209], ["O", 0.5181, 0.5089, 0.9148], ["Si", 0.9479, 0.1531, 0.6545], ["O", 0.5775, 0.6661, 0.5659], ["Ba", 0.639, 0.9618, 0.8293], ["O", 0.4946, 0.9808, 0.5777], ["O", 0.2605, 0.1952, 0.7512], ["Ba", 0.4622, 0.9913, 0.7554], ["O", 0.4164, 0.2117, 0.8805], ["O", 0.6756, 0.6444, 0.6274], ["O", 0.4762, 0.0084, 0.6415], ["Ba", 0.8826, 0.8214, 0.6597], ["O", 0.513, 0.2202, 0.7364], ["O", 0.6104, 0.186, 0.9077], ["Ba", 0.7318, 0.6507, 0.9375], ["O", 0.4762, 0.382, 0.641], ["Ba", 0.5042, 0.1773, 0.6849], ["Ba", 0.9649, 0.8462, 0.8529], ["O", 0.7743, 0.9107, 0.6944], ["Ba", 0.6288, 0.6569, 0.7185], ["Si", 0.1684, 0.6514, 0.9529], ["O", 0.8291, 0.9562, 0.799], ["Si", 0.4745, 0.0992, 0.8896], ["Ba", 0.3058, 0.4734, 0.771], ["O", 0.0617, 0.1171, 0.6675], ["Ba", 0.5482, 0.5168, 0.8677], ["O", 0.289, 0.6287, 0.5791], ["Ba", 0.9514, 0.508, 0.6703], ["Si", 0.4154, 0.2885, 0.7358], ["O", 0.1656, 0.6311, 0.9222], ["Ba", 0.4109, 0.4823, 0.5975], ["O", 0.8583, 0.0251, 0.6345], ["O", 0.2541, 0.7276, 0.6874], ["O", 0.7282, 0.405, 0.5754], ["Ba", 0.3723, 0.106, 0.8301], ["O", 0.3184, 0.6749, 0.9642], ["O", 0.6407, 0.3326, 0.8244], ["O", 0.7113, 0.5347, 0.6711], ["Si", 0.8781, 0.8628, 0.7824], ["Ba", 0.8613, 0.6595, 0.5938], ["Ba", 0.5732, 0.9472, 0.9394], ["O", 0.3496, 0.9781, 0.9069], ["O", 0.3643, 0.2916, 0.7066], ["Ba", 0.0912, 0.2847, 0.8381], ["O", 0.4802, 0.0556, 0.9669], ["O", 0.2254, 0.532, 0.8204], ["O", 0.1831, 0.207, 0.7978], ["Ba", 0.4451, 0.2362, 0.9418], ["O", 0.4915, 0.4416, 0.7496], ["O", 0.9187, 0.9314, 0.5748], ["Ba", 0.6827, 0.5196, 0.788], ["O", 0.0275, 0.9865, 0.7674], ["Si", 0.185, 0.8107, 0.7044], ["O", 0.4933, 0.0263, 0.864], ["Ba", 0.2814, 0.7572, 0.8751], ["O", 0.5132, 0.6068, 0.6673], ["O", 0.4164, 0.7699, 0.8016], ["O", 0.2888, 0.9727, 0.7084], ["Si", 0.5942, 0.5365, 0.6518], ["Ba", 0.8866, 0.1808, 0.773], ["Si", 0.2614, 0.21, 0.8834], ["O", 0.1598, 0.0386, 0.9745], ["O", 0.8256, 0.1686, 0.5774], ["Ba", 0.0007, 0.4022, 0.5972], ["O", 0.1297, 0.4722, 0.7066], ["Ba", 0.5499, 0.1972, 0.6055], ["O", 0.6289, 0.0355, 0.7083], ["Si", 0.1876, 0.0983, 0.7775], ["O", 0.4736, 0.5585, 0.8091], ["O", 0.4601, 0.6997, 0.8497], ["Si", 0.7448, 0.2845, 0.8113], ["Ba", 0.5223, 0.8556, 0.67], ["O", 0.1232, 0.8232, 0.5762], ["O", 0.8128, 0.1591, 0.9616], ["O", 0.9115, 0.7644, 0.8012], ["Ba", 0.0692, 0.0336, 0.7157], ["O", 0.8431, 0.162, 0.6766], ["O", 0.032, 0.3076, 0.6411], ["Ba", 0.1212, 0.7003, 0.8006], ["O", 0.1554, 0.0975, 0.8626], ["O", 0.162, 0.3193, 0.5776], ["Ba", 0.8392, 0.3463, 0.9338], ["O", 0.0416, 0.5049, 0.9654], ["Si", 0.2414, 0.6279, 0.7141], ["Ba", 0.2841, 0.4489, 0.9282], ["O", 0.856, 0.4061, 0.7915], ["O", 0.3295, 0.373, 0.9737], ["O", 0.1402, 0.7755, 0.9633], ["O", 0.3542, 0.2008, 0.5786], ["O", 0.7753, 0.7681, 0.7594], ["O", 0.2156, 0.1832, 0.9132], ["Ba", 0.2742, 0.8062, 0.6088], ["O", 0.8959, 0.1279, 0.7262], ["O", 0.0037, 0.6131, 0.6267], ["O", 0.688, 0.4026, 0.9639]]}, "definitions": "The barrier for holes is the channel's valence edge less the insulator's, and that for electrons is the insulator's conduction edge less the channel's. By our own rule, the glass's valence edge passes over one filled level for every 20 anions, which in oxides usually puts it 0.2 to 0.7 eV under the highest, and with nitrogen can put it further. Its conduction edge passes over up to as many empty levels that are spread over fewer than ten atoms.", "run_times": ["r²SCAN and HSE06 on the channel's crystal (4 atoms): 11 s on 16 vCPUs (Intel Xeon).", "melt, quench and vibrations of the glass with PET-MAD, 6 runs (99 atoms): 3,023 to 3,166 s each on 4 vCPUs (AMD EPYC).", "r²SCAN relaxation of the glass in the DFT code, 6 runs (99 atoms): 298 to 809 s each on 16 vCPUs (AMD EPYC, Intel Xeon).", "levels of the glass in the DFT code, once with HSE06 and twice with dielectric-dependent PBE0, 6 runs (99 atoms): 233 to 550 s each on 16 vCPUs (AMD EPYC, Intel Xeon).", "melt and quench of the insulator on the channel with PET-MAD, 10 runs (278 atoms): 773 to 8,882 s each on 16 vCPUs (AMD EPYC, Intel Xeon).", "r²SCAN relaxation of the stack in the DFT code, 10 runs (368 atoms): 432 to 838 s each on 16 vCPUs (AMD EPYC)."]}